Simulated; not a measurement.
{"formula": "Hf7ZrO16", "space_group": "I-4m2", "property": "Seebeck coefficient against doping and temperature", "of": {"carriers": "holes"}, "method": {"name": "Boltzmann equation at a constant relaxation time, on HSE06's bands with spin–orbit coupling, as our own script fitted them to its levels and r²SCAN's", "program": "The DFT code and BoltzTraP2 26.3.1"}, "notes": ["BoltzTraP2 interpolated the bands from 145 k-points that symmetry leaves distinct, and misses further points near the edges by about 4 meV.", "Each mass is that of one parabolic band with as many holes and the same conductivity or Seebeck coefficient.", "The values without an axis are for grains of all orientations side by side.", "While one sign of carrier conducts, the coefficient depends on how the relaxation time changes with energy, and not on its length. The second set of values has scattering in proportion to the density of states, which in doped crystals missed measurements by more, nearly always falling short, and sometimes had the wrong sign.", "Doping only moves the Fermi level in the static crystal's bands, which is crude at 10²¹ per cm³. Phonon drag and polarons are left out, and whether the crystal can be so doped or so heated isn't calculated.", "The remaining notes are on the crystal's structure and ground state.", "The gap in r²SCAN is typically 20 to 30% too narrow, by our tests."], "caution": "Some of these results are doubtful; see the notes after them.", "structure": {"cell": {"a": 7.16, "c": 10.412}, "sites": [["Hf", "2a", 0, 0, 0], ["Hf", "4f", 0, 0.5, 0.0005], ["Hf", "8h", 0.2501, 0.7501, 0.25], ["Zr", "2b", 0, 0, 0.5], ["O", "8i", 0.2484, 0, 0.152], ["O", "8i", 0.2504, 0, 0.9021], ["O", "8i", 0.2503, 0, 0.6521], ["O", "8i", 0.2515, 0, 0.4013]], "relaxed_in": "r²SCAN", "starting_structure": "an ordered model of a disordered alloy, made by putting other elements into a structure from the Materials Project or the Crystallography Open Database and relaxing it with the learned potential PET-OMat"}, "values": {"net_doping_per_cm3": [1e+18, 1e+19, 1e+20, 1e+21], "seebeck_coefficient_microvolt_per_K": {"300 K": [750, 552, 358, 184], "600 K": [848, 650, 452, 259], "900 K": [892, 694, 496, 299]}, "seebeck_coefficient_with_scattering_by_density_of_states_microvolt_per_K": {"300 K": [619, 421, 231, 93], "600 K": [767, 569, 373, 194], "900 K": [839, 641, 443, 253]}, "seebeck_coefficient_by_axis_microvolt_per_K": {"a": {"300 K": [724, 527, 334, 165], "600 K": [836, 637, 440, 249], "900 K": [885, 687, 489, 293]}, "c": {"300 K": [818, 619, 420, 219], "600 K": [870, 672, 473, 274], "900 K": [902, 704, 505, 307]}}, "conductivity_over_relaxation_time_1e18_per_ohm_m_s": {"300 K": [0.016, 0.16, 1.5, 14], "600 K": [0.012, 0.12, 1.2, 12], "900 K": [0.01, 0.1, 1.0, 10]}, "conductivity_over_relaxation_time_by_axis_1e18_per_ohm_m_s": {"a": {"300 K": [0.017, 0.17, 1.7, 14], "600 K": [0.011, 0.11, 1.1, 10], "900 K": [0.0093, 0.093, 0.92, 8.9]}, "c": {"300 K": [0.013, 0.13, 1.3, 15], "600 K": [0.014, 0.14, 1.4, 14], "900 K": [0.013, 0.13, 1.3, 12]}}, "fermi_level_below_the_valence_band_top_eV": {"300 K": [-0.15, -0.09, -0.03, 0.04], "600 K": [-0.37, -0.25, -0.13, -0.01], "900 K": [-0.62, -0.44, -0.26, -0.08]}, "conductivity_mass_in_electron_masses": {"300 K": [1.8, 1.8, 1.8, 2.0], "600 K": [2.3, 2.3, 2.4, 2.4], "900 K": [2.7, 2.7, 2.7, 2.8]}, "seebeck_mass_in_electron_masses": {"300 K": [7.3, 7.3, 7.5, 8.3], "600 K": [7.8, 7.8, 7.8, 7.9], "900 K": [7.3, 7.3, 7.3, 7.2]}, "highest_power_factor_over_relaxation_time_1e10_W_per_m_K2_s": {"300 K": 47, "600 K": 77, "900 K": 90}, "doping_at_that_power_factor_per_cm3": {"300 K": 1e+21, "600 K": 1e+21, "900 K": 1e+21}, "seebeck_coefficient_at_that_power_factor_microvolt_per_K": {"300 K": 184, "600 K": 259, "900 K": 299}, "gap_of_these_bands_eV": 6.23}, "ground_state": {"method": "r²SCAN", "program": "dft", "energy_above_hull_meV_per_atom": 45, "magnetic_order": "none"}, "notes_on_the_results": {"notes": ["The bands are r²SCAN's, corrected by a fit to HSE06's own levels at 35 k-points. Near the edges the fit misses a point that is left out of it by about 4 meV, on average.", "The bands have a gap of 6.23 eV, against a gap of 5.10 eV in r²SCAN with spin–orbit coupling.", "Within 0.3 eV of their top, the valence bands have maxima at the zone-boundary point k = (0, 0, 1) (one valley, shared by 2 bands), at the zone-boundary point k = (0.5, 0.5, 0) (2 valleys, shared by 2 bands, 0.04 eV lower), at the zone-boundary point k = (0, 0, 1) (one valley, shared by 2 bands, 0.04 eV lower), at a point near k = (0.14, 0, 1) (one valley, with one spin, 0.12 eV lower) and further off at other points. Here k is in the reciprocal axes of the conventional cell. Valleys with a barrier of under 15 meV between them count as one. Where the coupling parts the spins, a valley that is named for a point may lie beside it.", "The highest power factor is sought among the dopings of 10¹⁷ to 10²¹ per cm³ that give the coefficient the carriers' own sign, and leave the Fermi level within 0.5 eV of the gap. At 300, 600 and 900 K it is still rising at one of those limits."], "on_the_method": {"known_error": "In our only tests with gaps over 1 eV in r²SCAN, on three oxides and TiCoSb, whose gaps reach 2.2 eV, it fell short of all 14 measured coefficients, typically by a third."}}, "run_times": {"this_property": ["r²SCAN+SOC single point with band energies, 7 runs (24 atoms, 75 k-points): from 37 s (bands at 5 k-points) to 76 s (bands at 38 k-points) on 16 vCPUs (AMD EPYC), summing to 6.7 min.", "Gaussian-process model of a hybrid's correction to the bands, 3 runs: 1 to 3 s each on 4 vCPUs (AMD EPYC), summing to 6 s.", "HSE06+SOC single point with band energies, 5 runs (24 atoms, 16 k-points, bands at 6 k-points, light settings): 2.4 to 3.4 min each on 32 vCPUs (AMD EPYC), summing to 15 min.", "BoltzTraP2, band interpolation and Boltzmann transport (24 atoms, 52 bands, 145 irreducible k-points): 9 s on 4 vCPUs (AMD EPYC).", "BoltzTraP2, band interpolation and search for valleys (24 atoms, 52 bands, 145 irreducible k-points): 3 s on 4 vCPUs (AMD EPYC).", "Together these used 9.9 vCPU-hours."]}}